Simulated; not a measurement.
{"formula": "Cu2PdF8", "space_group": "P2_1/c", "property": "a calculation that gave no result", "of": {"calculation": "magnetocrystalline anisotropy", "settings": {"functional": "r2SCAN", "self-consistent": false}}, "method": {"name": "magnetocrystalline anisotropy, for the crystal as relaxed in r²SCAN+U (U = 3 eV on Cu)", "program": "dft"}, "notes": ["The remaining notes are on the crystal's structure and ground state.", "In our tests on five chlorides and bromides, the gap in r²SCAN with a U was up to 1.5 eV too narrow. We have tested no fluoride, whose gap may be several eV too narrow.", "r²SCAN+U can choose the wrong magnetic order, or give one to a crystal that really has none.", "Where Cu is beyond divalent, the gap and the moments can be false: r²SCAN with a U gave both to LaCuO₃, whose films are paramagnetic metals (Wang et al., arXiv:2504.07369, 2025)."], "caution": "The crystal's structure or ground state is in some doubt; see the notes after the results.", "structure": {"cell": {"a": 4.859, "b": 11.745, "c": 5.265, "beta": 114.74}, "sites": [["Cu", "4e", 0.3036, 0.1701, 0.612], ["Pd", "2a", 0, 0, 0], ["F", "4e", 0.0097, 0.5904, 0.1985], ["F", "4e", 0.0708, 0.137, 0.8329], ["F", "4e", 0.5032, 0.7206, 0.11], ["F", "4e", 0.5767, 0.0244, 0.7838]], "relaxed_in": "r²SCAN+U (U = 3 eV on Cu)", "starting_structure": "a guess, made by putting other elements into another crystal's structure, and relaxing or resizing it with learned potentials"}, "ground_state": {"method": "r²SCAN+U", "program": "dft", "energy_above_hull_meV_per_atom": 31, "magnetic_order": "antiferromagnetic"}, "notes_on_the_results": {"notes": ["The anisotropy is not settled, since second variation couldn't be solved, and self-consistent runs alone aren't made for an order of so low a symmetry. The finest k-mesh has 48 points, with a smearing of 0.05 eV.", "The remaining notes are on the crystal's structure and ground state.", "The crystal's relaxation moved far from the starting structure."]}, "run_times": {"this_calculation": ["r²SCAN single point with force-theorem magnetic anisotropy, stopped by an error (22 atoms, 48 k-points, spin-polarised): 89 s on 16 vCPUs (Intel Xeon).", "r²SCAN single point (22 atoms, 48 k-points, spin-polarised): 21 s on 16 vCPUs (AMD EPYC).", "pymatgen, Ewald sums of magnetic dipoles: 3 s on 4 vCPUs (AMD EPYC).", "Together these used 30 vCPU-minutes."]}}